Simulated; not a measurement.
{"formula": "FeF2", "space_group": "P4_2/mnm", "property": "relaxed structure and ground state", "method": {"name": "r²SCAN+U (U = 2.5 eV on Fe)", "program": "dft", "in_general": "The crystal is relaxed with density functional theory in a plane-wave PAW code, using r²SCAN+U, with spin. That is r²SCAN, a meta-GGA functional, with Dudarev's U of 1.4 eV on Ti, 1 eV on V, 1 eV on Cr, 1.7 eV on Mn, 2.5 eV on Fe, 2.3 eV on Co, 2.4 eV on Ni, 2.7 eV on Mo and 3 eV on W. DFT starts from a learned potential's guess (PET-MAD or PET-OMat) where that lies near the starting structure, and from the starting structure too where the guess goes far. A few collinear magnetic orders are tried wherever a moment survives, and the relaxation keeps the starting symmetry unless such an order, or an order of the orbitals, lowers it. All this is at 0 K, for perfectly ordered crystals, without zero-point energy, spin–orbit coupling or long-range dispersion forces. Each U acts on the metal's d orbitals, made orthogonal to its neighbours' orbitals. Shinagawa et al. fitted the values to oxides' enthalpies and cathodes' voltages (2026, arXiv:2611.35542), and we refitted V's and Fe's to measured enthalpies, since theirs act on other orbitals and are too strong on these. With a U the d electrons can settle in several states, so the DFT code searches for the lowest within the cell. Where its orbitals have less symmetry than the crystal, the atoms are free to follow. Bonding puts some charge into orbitals that are formally empty, most often under 0.4 of an electron for each orbital and spin, but up to about 0.75 in those that point at the anions around trivalent or tetravalent Mn or Ni. So a d shell's printed occupations add up to more than its ion's count, by about 0.3 for a divalent ion in an oxide, 1 for a trivalent one, 2 for a tetravalent one, and 2 to 4.5 where it is formally empty.", "caveats": ["The reference energies of O₂, F₂, Cl₂ and each metal with a U, and most values of U, were fitted to measured formation enthalpies, which may have included this crystal's.", "Iron's U was chosen here to suit measured enthalpies, one measured voltage and the measured band gap of Fe₂O₃."]}, "caution": "Some of these results are doubtful; see the notes after them.", "values": {"volume_Å3_per_atom": 12.25, "density_g_per_cm3": 4.24, "formation_energy_eV_per_atom": -2.537, "band_gap_eV": 2.93, "least_direct_gap_eV": 3.1, "magnetic_order": "antiferromagnetic", "net_spin_moment_μB_per_formula_unit": 0.0, "largest_atomic_spin_moment_μB": 3.45}, "structure": {"cell": {"a": 4.704, "c": 3.322}, "sites": [["Fe", "2a", 0, 0, 0], ["F", "4f", 0.3007, 0.3007, 0]], "relaxed_in": "r²SCAN+U (U = 2.5 eV on Fe)", "starting_structure": "a measured one from the Crystallography Open Database", "before_relaxation": {"space_group": "P4_2/mnm", "cell": {"a": 4.695, "c": 3.31}, "sites": [["Fe", "2a", 0, 0, 0], ["F", "4f", 0.301, 0.301, 0]]}}, "measured": ["Measured at an unlisted temperature: a = 4.695 Å and c = 3.310 Å (Baur and Khan, Acta Crystallographica B, 1971; COD 9007536). The relaxed volume is 0.8% larger. In the measured cell, the relaxed fractional coordinates put every atom within 0.01 Å of its measured place."], "notes_on_the_results": {"notes": ["Relaxed FeF₂: space group P4_2/mnm, 6 atoms in the primitive cell, 12.25 Å³ per atom, 4.24 g/cm³", "Neighbours: Fe has 6 F (2 at 2.00 and 4 at 2.13 Å) [FeF₆ octahedron, angles 77 to 103°]. F has 3 Fe (1 at 2.00 and 2 at 2.13 Å). The shortest Fe–Fe distance is 3.32 Å.", "Formation energy: −2.537 eV per atom, from Fe's fitted energy and F₂'s fitted energy.", "Magnetism: antiferromagnetic, with no net moment. Spins are parallel out to 3.32 Å, and opposed in all of the Fe–Fe pairs at 3.72 Å and in none at 4.70 Å. The spins form alternating (100) layers, 2.4 Å apart. The moments within atomic spheres, whose radii are about 0.4 of each atom's shortest bond and so grow with it, are Fe ±3.45 μB.", "This is the lowest state found from nine collinear starts. On the structure relaxed from parallel spins, rougher runs with fewer k-points give the states these energies in meV per Fe, by the share of Fe–Fe pairs that are opposed: this order (none at 3.32 Å, all at 3.72 Å and none at 4.70 Å), −19.3; none at 3.32 Å, half at 3.72 Å and all at 4.70 Å, −10.4; none at 3.32 Å, half at 3.72 Å and half at 4.70 Å, −10.1; all at 3.32 Å, half at 3.72 Å and half at 4.70 Å, −9.0; parallel, 0. With the full k-points, and relaxed only where that promised a gain, this state lies 19.3 meV per Fe below parallel spins. This order promised next to none, so its structure is the one to which the parallel start relaxed. The list leaves out further states, from −9.0 up.", "Occupations of the d shells' natural orbitals, out of 1 for each spin, with U = 2.5 eV on Fe: Fe, majority 1.00 × 4, 0.99 and minority 0.99, 0.10, 0.06, 0.03 × 2.", "These electrons may settle in several states, and this is the lowest that a search found in this cell.", "Band gap (r²SCAN+U): 2.93 eV, indirect, from a point near k = (0.5, 0.5, 0.32) to Γ. The least direct gap is 3.10 eV, at Γ. Here k is in the reciprocal axes of the conventional cell."]}, "run_times": {"this_calculation": ["r²SCAN+U single point, 19 runs: from 2 s (6 atoms, 72 k-points, light settings) to 22 s (6 atoms, 504 k-points, spin-polarised) on 4 vCPUs (Intel Xeon), summing to 2.5 min.", "r²SCAN+U search for the lowest filling of the orbitals, 2 runs (6 atoms, 45 k-points, spin-polarised, light settings): 2 to 22 s each on 4 vCPUs (Intel Xeon).", "r²SCAN+U relaxation (6 atoms, 175 k-points, spin-polarised, 5 steps): 25 s on 4 vCPUs (Intel Xeon).", "r²SCAN+U single point with band energies, 2 runs (6 atoms, 504 k-points, spin-polarised): 18 s (bands at 13 k-points) and 23 s (bands at 155 k-points) on 4 vCPUs (Intel Xeon).", "Together these used 16 vCPU-minutes."]}}